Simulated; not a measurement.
{"formula": "LaIn3S6", "space_group": "P2_1/m", "property": "refractive index and optical absorption", "method": {"name": "r²SCAN by independent particles, moved to HSE06's gap, without excitons, local fields, phonons or spin–orbit coupling", "program": "dft", "known_error": "In our tests on 54 crystals with direct gaps over 1.2 eV, it missed the refractive index measured below the gap by 3% on average, while Abbe numbers were about a quarter too high, and absorption near the edge was often only half the measured."}, "notes": ["r²SCAN misplaces the f levels of La, so the transitions from or to them are unreliable.", "The onsets share the error of HSE06's gap. In our tests on 150 semiconductors to which it gave 1 to 4 eV, HSE06 missed the measured gap by 0.3 eV on average, and was up to about 1 eV too narrow in ionic ones.", "The remaining notes are on the crystal's structure and ground state.", "The gap in r²SCAN is typically 20 to 30% too narrow, by our tests."], "caution": "Some of these results are doubtful; see the notes after them.", "structure": {"cell": {"a": 11.044, "b": 3.921, "c": 11.359, "beta": 113.07}, "sites": [["La", "2e", 0.2094, 0.25, 0.0591], ["In", "2e", 0.3331, 0.25, 0.4487], ["In", "2e", 0.6015, 0.25, 0.1705], ["In", "2e", 0.9814, 0.25, 0.7028], ["S", "2e", 0.1028, 0.25, 0.4513], ["S", "2e", 0.2389, 0.25, 0.7923], ["S", "2e", 0.5585, 0.25, 0.3928], ["S", "2e", 0.5801, 0.25, 0.9246], ["S", "2e", 0.7555, 0.25, 0.7307], ["S", "2e", 0.9634, 0.25, 0.1074]], "relaxed_in": "r²SCAN", "starting_structure": "a calculated one from the Alexandria database"}, "values": {"refractive_index_at_long_wavelengths": 2.71, "electronic_permittivity": 7.33, "refractive_index_at_589_nm": 3.0, "refractive_index_at_589_nm_by_polarisation": {"at 52° from c": 2.92, "along b": 2.98, "at 29° from a": 3.1}, "birefringence_at_long_wavelengths": 0.064, "birefringence_at_589_nm": 0.182, "abbe_number": null, "onset_of_direct_absorption_at_1_per_μm_eV": 2.1, "onset_above_band_gap_eV": 0.18, "onset_of_direct_absorption_at_10_per_μm_eV": 3.04, "direct_absorption_at_589_nm_per_μm": 1.0, "efficiency_of_an_ideal_solar_cell_0.5_μm_thick_by_direct_absorption_percent": 18.8}, "ground_state": {"method": "r²SCAN", "program": "dft", "energy_above_hull_meV_per_atom": 31, "magnetic_order": "none"}, "notes_on_the_results": {"notes": ["Every transition is moved up by 0.43 eV, which makes the least direct gap 1.97 eV, as in HSE06. The band gap in HSE06 is 1.92 eV, and without phonons nothing is absorbed between the two.", "The transition across r²SCAN's least direct gap, at Γ, is allowed: its Kane energy 2|p|²/m is 1.84 eV, as a mean over polarisations.", "Some polarisation reaches 1 per μm at 1.99 eV, and at 2.47 eV all of them do, a spread of 0.48 eV. The first polarisation lies at 27° from c and the last at 56° from a, 85° apart.", "Up to 9 eV, the mean ε₂, smoothed, has a peak of 12 at 6.0 eV.", "Light of 589 nm lies above the direct gap, so the index there is the real part of a complex one, which we haven't tested and which can change fast with the wavelength. The mean index rises by 0.2541 from 656 to 486 nm, for an Abbe number of 7.9, which doesn't count, since the crystal absorbs at or near those wavelengths.", "Sunlight (AM1.5G) offers 16.5 mA/cm² above the band gap of 1.92 eV, of which a film 500 nm thick on a mirror, with no reflection at its front, absorbs 12.7 by direct transitions. With only the radiative loss of a perfect absorber with that gap, a film's efficiency would be 18.8%."]}, "run_times": {"this_property": ["HSE06 single point with band energies (20 atoms, 48 k-points, bands at 7 k-points): 54 s on 32 vCPUs (AMD EPYC).", "r²SCAN single point with independent-particle optics, 2 runs (20 atoms, 40 k-points): 32 s (1 k-point for the optics, 58 empty bands) and 16 min (109 empty bands) on 4 vCPUs (AMD EPYC).", "Together these used 95 vCPU-minutes."]}}